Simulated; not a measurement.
{"property": "capture of carriers at a defect's level", "host": "Hf₀.₅Zr₀.₅O₂ in hafnia's polar orthorhombic form, with Hf and Zr in alternate (001) planes", "formula": "HfZrO4", "space_group": "Pc", "defect": "Mg on a site of Hf next to Ta on a site of Hf", "symbol": "Mg_Hf–Ta_Hf", "level": "(+1/0)", "method": "Every value is calculated by DFT, and not measured, in our plane-wave PAW DFT code. Each is under its method's name: the screened hybrid HSE06; DD-r²SCAN, which is r²SCAN with a share of 1/ε∞ = 0.205 of unscreened exact exchange; the middle-range hybrid HISS; or plain r²SCAN, whose gap is too narrow. The cell has 144 sites, on r²SCAN's lattice, with one mean-value k-point and smooth cutoffs centred on 510 eV (HSE06 and HISS) and 540 eV (DD-r²SCAN and r²SCAN). Each charge's start came from a search of many sites, shapes and spins in r²SCAN and HSE06, on an earlier build, or from further HSE06 relaxations that bettered it. HSE06 relaxed those starts. To find two states that a downhill path joins, one charge's structure is then given the other charge and relaxed. Each method relaxed both states at those spins, and followed each along the line through the minima, with closed shells kept unpolarised. Lower electronic states were searched for at both minima's structures, and not at the other points. The points take a looser SCF tolerance than the default, which moved a test's energy by under 0.2 meV. Where the carrier leaves its orbital on the defect, the difference of the two curves is extended as a straight line. Levels have Kumagai and Oba's correction (Phys. Rev. B 89, 195205), and count from that method's own band edges. The ions beyond the cell are added, as a second vibration that a point charge displaces, to the relaxation energies, Huang–Rhys factors, light, barriers and cross-sections. Cross-sections follow Alkauskas, Yan and Van de Walle (Phys. Rev. B 90, 075202), on each method's anharmonic curves. All take HSE06's electron–phonon coupling with the bands within 26 meV of the edge, uncorrected for the cell's charge, and a point charge's Sommerfeld factor at HSE06's harmonic mean mass. That analysis is by our own code. There is no spin–orbit coupling, dispersion term, vibrational entropy or narrowing of the gap by vibrations.", "lab_check": {"result": "This kind missed most of the marks that were set before it was compared with measurements. Only its levels passed. The figures are HSE06's, mostly for Si, Ge and GaN, and no gate oxide or silicon nitride was checked.", "levels": "Passed in HSE06 and DD-r²SCAN, and missed in the other two. 55 of 57 were found, and missed by 0.13 eV on average (10% of the gap), and by up to 0.67. DD-r²SCAN's missed by 0.13, HISS's by 0.18 and r²SCAN's by 0.28. Differences within a host missed by 0.14 eV, which is 90% of their mean size, though those over 0.2 eV had the right sign in 93% of pairs. The only three in oxides (Ga₂O₃ and ZnO) were all about 0.4 eV too shallow (34 to 71% of their depth). HSE06's gaps of GaN and AlN are 8% too narrow, and the other hybrids' 5 to 16% too wide. Oxides' gaps may be further off.", "relaxation_energies": "Missed. 20 were too large by 0.17 eV on average (53% of the measured mean), as an offset and not a factor, and the other hybrids' were larger still. In GaN about 0.07 eV of that comes from how the measured ones are defined. Changes within a host were good to 28%, and those over 0.1 eV had the right sign in 96% of pairs. Ten phonon energies were 37% too low, largely as they leave out the ions beyond the cell.", "light": "Missed. All 16 energies were too low, by 0.45 eV on average (17%; DD-r²SCAN's missed by 12% and HISS's by 11%) and by up to 1.3 in ZnO, though changes over 0.2 eV within a host all had the right sign. Ten widths in GaN were within 11% on average, but their order was unreliable.", "cross_sections": "Missed badly. 30 of 44 got a value. The 16 that release under three times their relaxation energy were off by a median factor of 10, and by up to 10⁵. The other 14 were off by a median factor of about 6,000, and by up to 10¹⁰ or more, nearly all too low, as were all 7 at attractive centres.", "barriers": "Missed. The cross-sections' own had a value for only 11, which missed by 0.02 eV on average, or as much as their size. Of the 16 classical barriers on the curves, 8 were under 0.1 eV, and the rest were 0.12 to 2.3 eV. So a high barrier or a small cross-section here doesn't show that the real capture is slow."}, "known_error": "A random sample, of 69 levels of 25 defects, was repeated in HSE06 in a cell about twice as large, at one k-point. In gaps over 2 eV the levels moved by 0.3% of the gap on average, the relaxation energies by 1.5% of their mean and the barriers by 5% of theirs. In narrower gaps those were 1.3%, 7% and 27%, the last mostly in a few cases. Cross-sections typically moved under twofold, but at worst by over 10⁵ (in Ge). By the later, fuller set of those repeats, about one in nine distances between the minima, and one in seven Huang–Rhys factors, moved by 10% or more. Searching 26 crossings in all coordinates changed their barriers by about 20% of their mean, and lowered 5 by over 0.1 eV. In a small cell, VASP's HSE06 repeated 172 sums of the two relaxation energies to 0.3% of their mean in the wider gaps, and to 0.5% in the narrower. In one more it ended in another electronic state, and was 55% higher. A barrier that rests on an extended curve is rough. Searching 61 defects again, with three times the random moves, found a lower state at 7 of their 183 stable charges (4%).", "definitions": "Q is the mass-weighted distance along the straight line from the higher charge's minimum (x = 0) to the lower's (x = 1). A charge's relaxation energy is its energy at the other's structure above its own minimum. Its phonon energy is from the cell's curvature along Q about that minimum, and its Huang–Rhys factor counts the phonons in its relaxation. A barrier on the curves is the least classical energy at which the two states meet, with the carrier at its band's edge. Tunnelling or a crossing off the line can make a real activation energy far lower, and a repulsive centre's field adds to it. Marcus's is (released − λ)²/4λ, for the mean relaxation energy λ, where the two are within twofold. A capture is inverted if it releases more than the final charge's relaxation energy. Light's energies are vertical ones, between the level and that band's edge. They're given where they lie in the gap and both charges keep the carrier on the defect, and don't show that it glows. A width is at half height, for a Gaussian. It takes one vibration along the line for all those in the cell, and so is narrower than they would give wherever soft and stiff ones both take part. A cross-section is for direct capture by many phonons alone, into one final structure, and is the coefficient over √(3kT/m), with the density-of-states mass. It leaves out capture through excited or hydrogen-like states, other vibrations, Auger capture and light, so a real one can be far larger. The carrier is taken to be in its band, though many oxides trap holes by themselves. A host's atom between the sites, with an empty site beside it, has sometimes just swung aside by about 1 Å, with its bonds whole. A small v is a vacancy.", "notes_with_values_in_HSE06_unless_they_name_another_method": ["In this host HSE06 traps a hole with no defect, about 0.35 eV from its band's edge. So a defect binds one only by as much as its level is deeper than that.", "Some of these results are doubtful; see the notes after them."], "band_gap_eV": {"HSE06": 5.62, "DD-r²SCAN": 6.33, "HISS": 6.49, "r²SCAN": 4.47}, "level_above_valence_band_eV": {"HSE06": 1.27, "DD-r²SCAN": 1.36, "HISS": 1.7, "r²SCAN": 0.24}, "distance_between_the_minima_u½Å": {"HSE06": 6.29, "DD-r²SCAN": 6.29, "HISS": 6.41, "r²SCAN": 6.07}, "longest_move_of_an_atom_Å": {"HSE06": 0.89, "DD-r²SCAN": 0.88, "HISS": 0.92, "r²SCAN": 0.85}, "part_of_each_relaxation_energy_from_ions_beyond_the_cell_eV": 0.29, "states": [{"charge": 1, "net_spin_μB": 0, "structure_in_HSE06": "One Mg lies on a 7-fold site of Hf, with 7 O at 2.07 to 2.65 Å. One Ta lies on a 7-fold site of Hf, with 7 O at 1.88 to 2.25 Å. Those two atoms are 3.72 Å apart. Of the host's other atoms, these have drawn together: O–O from 2.72 to 1.46 Å. Of the host's other atoms, these have drawn apart: O–Hf from 2.14 to 3.24 Å.", "relaxation_is_a_rough_one_from_an_extended_curve_in": "HSE06, DD-r²SCAN and HISS", "relaxation_energy_eV": {"HSE06": 2.63, "DD-r²SCAN": 2.69, "HISS": 3.52, "r²SCAN": 1.18}, "phonon_energy_meV": {"HSE06": 68, "DD-r²SCAN": 68, "HISS": 74, "r²SCAN": 60}, "Huang_Rhys_factor": {"HSE06": 38.0, "DD-r²SCAN": 39.0, "HISS": 47.0, "r²SCAN": 18.0}}, {"charge": 0, "net_spin_μB": 1, "structure_in_HSE06": "One Mg lies on a 7-fold site of Hf, with 7 O at 2.08 to 2.50 Å. One Ta lies on a 7-fold site of Hf, with 7 O at 1.87 to 2.26 Å. Those two atoms are 3.75 Å apart.", "relaxation_is_a_rough_one_from_an_extended_curve_in": "HSE06, DD-r²SCAN and r²SCAN", "relaxation_energy_eV": {"HSE06": 4.57, "DD-r²SCAN": 4.8, "HISS": 4.62, "r²SCAN": 4.23}, "phonon_energy_meV": {"HSE06": 33, "DD-r²SCAN": 34, "HISS": 35, "r²SCAN": 31}, "Huang_Rhys_factor": {"HSE06": 130.0, "DD-r²SCAN": 140.0, "HISS": 130.0, "r²SCAN": 130.0}}], "electron_capture": {"reaction": "Mg_Hf–Ta_Hf(+1) + e⁻ → Mg_Hf–Ta_Hf(0)", "centre": "attractive", "energy_released_eV": {"HSE06": 4.35, "DD-r²SCAN": 4.98, "HISS": 4.8, "r²SCAN": 4.22}, "barrier_rests_on_an_extended_curve_in": "HSE06, DD-r²SCAN, HISS and r²SCAN", "barrier_on_the_curves_eV": {"HSE06": 0.0, "DD-r²SCAN": 0.0, "HISS": 0.01, "r²SCAN": 0.0}, "Marcus's_barrier_eV": {"HSE06": 0.04, "DD-r²SCAN": 0.1, "HISS": 0.03}, "emitted_light_eV": {"HISS": 0.17}, "no_cross_section": "No usable electron–phonon coupling was obtained."}, "hole_capture": {"reaction": "Mg_Hf–Ta_Hf(0) + h⁺ → Mg_Hf–Ta_Hf(+1)", "centre": "neutral", "energy_released_eV": {"HSE06": 1.27, "DD-r²SCAN": 1.36, "HISS": 1.7, "r²SCAN": 0.24}, "Marcus's_barrier_eV": {"HSE06": 0.38, "DD-r²SCAN": 0.38, "HISS": 0.35}, "absorbed_light_that_frees_the_carrier_eV": {"HISS": 6.32}, "no_cross_section": "No usable electron–phonon coupling was obtained."}, "agreement_between_methods": {"the_level_lies": {"in the gap's lower half": "HSE06, DD-r²SCAN, HISS and r²SCAN"}, "the_lower_barrier_on_the_curves_is": {"the electron's": "HSE06, DD-r²SCAN, HISS and r²SCAN"}, "the_electron's_capture_is": {"not inverted": "HSE06 and r²SCAN", "inverted": "DD-r²SCAN and HISS"}, "the_hole's_capture_is": {"not inverted": "HSE06, DD-r²SCAN, HISS and r²SCAN"}, "range_of_λ_among_the_hybrids_as_percent_of_its_mean": 12}, "atoms_in_HSE06": {"orbital_that_takes_the_carrier": "By Löwdin's projections at x = 0.5 and one k-point, which can make like atoms differ, it has 48% on O9 (mostly p) and 33% on O14 (mostly p), and 7% on the half of the atoms that is furthest from the defect.", "bonds_and_near_distances_that_change_most_Å_from_+1_to_0": ["O14–O9 1.461 → 2.626", "O14–Hf3 3.238 → 2.211", "Zr2–O9 2.974 → 3.186", "O13–Mg1 2.648 → 2.496", "O15–Hf2 2.080 → 2.216", "Hf1–O16 2.441 → 2.307"], "columns": "atom | place at x = 0, in Å from the defect's middle | move to x = 1, in Å | moments at x = 0 and 1, in μB | Bader charges likewise", "nearest_atoms": ["Mg1 | -1.27 1.36 0.10 | 0.00 0.03 -0.01 | 0.00 0.01 | 1.77 1.77", "Ta1 | 1.27 -1.36 -0.10 | 0.02 0.00 0.02 | 0.00 0.00 | 3.10 3.09", "O1 | 0.38 0.14 -0.80 | 0.07 0.01 0.00 | 0.00 0.02 | -1.31 -1.29", "O2 | 1.78 -0.40 1.61 | 0.01 -0.01 0.02 | 0.00 0.00 | -1.34 -1.34", "O3 | -0.01 -2.35 1.13 | 0.00 0.00 0.01 | 0.00 0.00 | -1.36 -1.36", "O4 | 2.23 -2.67 -1.32 | 0.00 0.01 0.01 | 0.00 0.00 | -1.35 -1.35", "O5 | 2.98 -0.41 -0.76 | 0.03 -0.01 0.02 | 0.00 0.00 | -1.35 -1.35", "O6 | -2.77 2.30 1.17 | 0.02 0.02 0.03 | 0.00 0.00 | -1.41 -1.41", "O7 | -0.80 0.30 1.84 | 0.00 -0.01 0.00 | 0.00 0.01 | -1.38 -1.38", "O8 | -0.07 2.70 1.24 | 0.00 0.00 0.00 | 0.00 0.00 | -1.40 -1.40", "O9 | -2.50 -0.13 -0.84 | 0.27 -0.13 0.05 | 0.00 0.81 | -0.76 -0.86", "O10 | -0.25 2.65 -1.34 | 0.01 0.00 0.00 | 0.00 0.00 | -1.42 -1.42", "O11 | -0.33 -2.33 -1.33 | -0.01 -0.01 0.02 | 0.00 0.02 | -1.37 -1.37", "O12 | 2.55 -2.73 1.15 | 0.01 -0.01 0.02 | 0.00 0.00 | -1.37 -1.38", "O13 | -3.06 2.50 -1.49 | 0.05 -0.13 0.08 | 0.00 0.02 | -1.34 -1.36", "O14 | -3.93 0.18 -0.91 | -0.88 0.10 0.12 | 0.00 0.06 | -0.75 -1.35", "Hf1 | -3.96 3.64 -0.06 | 0.01 -0.01 -0.01 | 0.00 0.00 | 2.78 2.78", "Zr1 | -1.68 -1.39 -2.69 | 0.02 -0.01 0.01 | 0.00 0.00 | 2.74 2.73", "Hf2 | -3.98 -1.60 0.10 | -0.04 0.18 -0.12 | 0.00 0.00 | 2.74 2.77", "Zr2 | -4.22 1.38 -2.75 | -0.09 -0.05 0.13 | 0.00 0.00 | 2.73 2.73", "O15 | -2.67 -2.76 1.22 | -0.02 0.05 -0.03 | 0.00 0.01 | -1.38 -1.39", "O16 | -5.63 2.40 -1.35 | 0.02 0.24 0.01 | 0.00 0.00 | -1.39 -1.38", "Hf3 | -6.79 1.39 0.02 | 0.17 -0.08 -0.07 | 0.00 0.00 | 2.75 2.78"]}, "curves_in_HSE06": {"columns": "x | Q in u½Å | the cell's energy in eV above its own minimum, of Mg_Hf–Ta_Hf(+1) | of Mg_Hf–Ta_Hf(0). Brackets mark a point that the curve leaves out, as one charge's electrons are changing their state there or before it, and a dash one that wasn't obtained.", "points": ["-0.28 | -1.74 | 2.666 | –", "-0.22 | -1.38 | 1.452 | –", "-0.16 | -0.99 | 0.633 | –", "-0.11 | -0.67 | 0.258 | (4.332)", "0.00 | 0.00 | 0.000 | (3.980)", "0.12 | 0.79 | 0.222 | 2.913", "0.25 | 1.57 | 0.697 | 1.872", "0.38 | 2.36 | 1.232 | 1.181", "0.50 | 3.15 | 1.706 | 0.737", "0.62 | 3.93 | 2.042 | 0.436", "0.75 | 4.72 | 2.218 | 0.217", "0.88 | 5.51 | 2.272 | 0.063", "1.00 | 6.29 | (2.294) | 0.000", "1.19 | 7.52 | (2.525) | 0.233", "1.30 | 8.18 | (2.906) | 0.647", "1.41 | 8.90 | (3.672) | 1.459", "1.52 | 9.54 | (4.837) | 2.669"]}, "host_crystal": {"primitive_cell_Å": ["0.0000 5.0511 0.0000", "-0.0077 0.0000 5.0781", "5.2654 0.0000 -0.0080"], "supercell_matrix": [[-2, 1, -1], [1, -2, -1], [-1, -2, 1]], "nearest_image_Å": 12.5, "means_over_directions_in_r²SCAN": {"optical_permittivity": 4.88, "static_permittivity": 23.6, "mean_longitudinal_optical_phonon_meV": 83}, "masses_of_one_band_and_valley_in_HSE06": {"electron": {"density_of_states": 1.8, "harmonic_mean": 1.8}, "hole": {"density_of_states": 2.5, "harmonic_mean": 1.7}}}, "notes_on_the_results": {"notes_with_values_in_HSE06_unless_they_name_another_method": ["This Mg_Hf–Ta_Hf(+1) lies 0.34 eV above the lowest that was found at that charge, and so is metastable. The level between the two charges' lowest states is at 1.61 eV from the valence band's edge.", "At the other charge's structure Mg_Hf–Ta_Hf(+1) has a lower electronic state than the one whose values are given: by 0.49 eV in r²SCAN (net spin 2 μB).", "Mg_Hf–Ta_Hf(0) is never the lowest charge (a negative U), by at least 0.33 eV: +1 and -1 are equal at 1.28 eV from the valence band's edge.", "In HSE06, DD-r²SCAN and HISS an atom moves by over 0.6 Å, so one straight vibration describes the change only roughly.", "In HISS the carrier changes its orbital on the defect between the minima. The curves keep to one orbital, so barriers beyond that change are less sure.", "In r²SCAN the relaxation energy of Mg_Hf–Ta_Hf(+1) is from a calculated point that the curves leave out, where the carrier has partly spread. The extended curve passes above it, at 1.73 eV, since the spreading lowers that point and the extension can overshoot.", "In r²SCAN a curve has a hump between the minima, so the straight line is a poor path, and its barriers, phonon energies and cross-sections may be far off."]}, "run_times": ["HSE06 relaxation and search for lower electronic states in our DFT code, 4 runs (144 atoms): 29 to 61 s each on one H100.", "HSE06 in our DFT code: both charges' relaxations, the points of both curves, and the searches for lower electronic states (144 atoms): 346 s on one H100.", "HSE06 relaxation of the perfect supercell, and band edges in the primitive cell, in our DFT code (144 atoms): 24 s on one H200.", "HSE06 electron–phonon couplings with the band edges in our DFT code (144 atoms): 60 s on one H100.", "DD-r²SCAN in our DFT code: both charges' relaxations, the points of both curves, and the searches for lower electronic states (144 atoms): 411 s on one H100.", "DD-r²SCAN relaxation of the perfect supercell, and band edges in the primitive cell, in our DFT code (144 atoms): 24 s on one H200.", "HISS in our DFT code: both charges' relaxations, the points of both curves, and the searches for lower electronic states (144 atoms): 518 s on one H100.", "HISS relaxation of the perfect supercell, and band edges in the primitive cell, in our DFT code (144 atoms): 34 s on one H200.", "r²SCAN in our DFT code: both charges' relaxations, the points of both curves, and the searches for lower electronic states (144 atoms): 1,286 s on 32 vCPUs (Intel Xeon 6975P-C).", "r²SCAN relaxation of the perfect supercell, and band edges in the primitive cell, in our DFT code (144 atoms): 17 s on 32 vCPUs (AMD EPYC)."]}